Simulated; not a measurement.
{"formula": "Hf2Ta3Ru", "space_group": "P6_3/mmc", "property": "electric field gradients and quadrupole couplings", "method": {"name": "r²SCAN", "program": "dft", "known_error": "In our tests on 74 crystals, 83 quadrupole couplings of various elements lay typically 10% from the measured ones, and within 25% four times in five, though small ones can be far off."}, "notes": ["The gradients are for atoms at rest. Vzz is the tensor's principal value of largest size. A coupling is the size of eQVzz/h, for the isotope's tabulated quadrupole moment Q (Stone, IAEA, INDC(NDS)-0833, 2021).", "Spin–orbit coupling is left out, which can move the gradients at and beside Hf and Ta. In our tests it moved some heavy elements' by next to nothing, and Bi's in Bi₂Se₃ by over half."], "caution": "Some of these results are doubtful; see the notes after them.", "values": {"sites": {"Hf": {"Vzz_1e21_V_per_m2": -11.8, "asymmetry": 0.0, "Vzz_axis": "along c (towards a neighbouring Hf)", "isotope": "177Hf", "quadrupole_coupling_size_MHz": 960, "highest_NQR_line_MHz": 206}, "Ta": {"Vzz_1e21_V_per_m2": -7.92, "asymmetry": 0.53, "isotope": "181Ta", "quadrupole_coupling_size_MHz": 607, "highest_NQR_line_MHz": 126}, "Ru": {"Vzz_1e21_V_per_m2": 4.83, "asymmetry": 0.0, "isotope": "101Ru", "quadrupole_coupling_size_MHz": 53.7, "highest_NQR_line_MHz": 16.1}}}, "structure": {"cell": {"a": 5.574, "c": 8.438}, "sites": [["Hf", "4f", "1/3", "2/3", 0.0614], ["Ta", "6h", 0.8317, 0.6634, 0.25], ["Ru", "2a", 0, 0, 0]], "relaxed_in": "r²SCAN", "starting_structure": "a guess, made by putting other elements into another crystal's structure, and relaxing or resizing it with learned potentials"}, "ground_state": {"method": "r²SCAN", "program": "dft", "energy_above_hull_meV_per_atom": 8, "magnetic_order": "none"}, "notes_on_the_results": {"notes": ["At Ta and Ru, a coarser mesh of k-points may change the gradient by up to a quarter, or by 0.04 × 10²¹ V/m² where it is small."]}, "run_times": {"this_property": ["r²SCAN single point with electric field gradients (12 atoms, 1,152 k-points): 13 s on 16 vCPUs (AMD EPYC).", "r²SCAN single point with electric field gradients (12 atoms, 486 k-points): 22 s on 4 vCPUs (AMD EPYC).", "Together these used 4.9 vCPU-minutes."]}}